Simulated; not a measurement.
{"formula": "ZrPN3", "space_group": "C2/c", "property": "electric field gradients and quadrupole couplings", "method": {"name": "r²SCAN", "program": "dft", "known_error": "In our tests on 74 crystals, 83 quadrupole couplings of various elements lay typically 10% from the measured ones, and within 25% four times in five, though small ones can be far off."}, "notes": ["The gradients are for atoms at rest. Vzz is the tensor's principal value of largest size. A coupling is the size of eQVzz/h, for the isotope's tabulated quadrupole moment Q (Stone, IAEA, INDC(NDS)-0833, 2021). A site's number counts its element's sites in the structure's order.", "The remaining notes are on the crystal's structure and ground state.", "The gap in r²SCAN is typically 20 to 30% too narrow, by our tests."], "caution": "Some of these results are doubtful; see the notes after them.", "values": {"sites": {"Zr1": {"Vzz_1e21_V_per_m2": 3.22, "asymmetry": 0.9, "isotope": "91Zr", "quadrupole_coupling_size_MHz": 13.7, "highest_NQR_line_MHz": 3.69}, "Zr2": {"Vzz_1e21_V_per_m2": -18.2, "asymmetry": 0.67, "isotope": "91Zr", "quadrupole_coupling_size_MHz": 77.6, "highest_NQR_line_MHz": 21.7}, "P": {"Vzz_1e21_V_per_m2": -4.84, "asymmetry": 0.49}, "N1": {"Vzz_1e21_V_per_m2": 3.6, "asymmetry": 0.81, "Vzz_axis": "towards a neighbouring P", "isotope": "14N", "quadrupole_coupling_size_MHz": 1.78, "highest_NQR_line_MHz": 1.69}, "N2": {"Vzz_1e21_V_per_m2": 2.77, "asymmetry": 0.45, "Vzz_axis": "at 18° to its shortest bond (to P)", "isotope": "14N", "quadrupole_coupling_size_MHz": 1.37, "highest_NQR_line_MHz": 1.18}, "N3": {"Vzz_1e21_V_per_m2": 4.92, "asymmetry": 0.34, "Vzz_axis": "at 22° to its shortest bond (to P)", "isotope": "14N", "quadrupole_coupling_size_MHz": 2.43, "highest_NQR_line_MHz": 2.03}}}, "structure": {"cell": {"a": 9.821, "b": 8.862, "c": 5.261, "beta": 105.36}, "sites": [["Zr", "4e", 0, 0.1034, 0.25], ["Zr", "4e", 0, 0.6739, 0.25], ["P", "8f", 0.2097, 0.4079, 0.2533], ["N", "8f", 0.1211, 0.1043, 0.6561], ["N", "8f", 0.1285, 0.2578, 0.1343], ["N", "8f", 0.1435, 0.4698, 0.5002]], "relaxed_in": "r²SCAN", "starting_structure": "a calculated one from the Alexandria database"}, "ground_state": {"method": "r²SCAN", "program": "dft", "energy_above_hull_meV_per_atom": 0, "magnetic_order": "none"}, "notes_on_the_results": {"notes": ["By Löwdin's projections, N1's p orbital along the axis of Vzz holds 1.36 electrons, and the two across it 1.54 each on average; N2's p orbital along the axis of Vzz holds 1.36 electrons, and the two across it 1.52 each on average; N3's p orbital along the axis of Vzz holds 1.31 electrons, and the two across it 1.57 each on average. These counts move charge from anions to cations, so they compare only between sites with like neighbours, and to about 0.03 electron. In our tests such counts followed large changes of a gradient, but not always those of about 10%.", "Where the asymmetry is near 1, Vzz's sign and axis say little."]}, "run_times": {"this_property": ["r²SCAN single point with electric field gradients (20 atoms, 180 k-points): 7 s on 16 vCPUs (AMD EPYC).", "r²SCAN single point (20 atoms, 180 k-points): 10 s on 16 vCPUs (AMD EPYC).", "Together these used 4.5 vCPU-minutes."]}}